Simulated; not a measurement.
{"formula": "BaTm2ZnO5", "space_group": "Pnma", "property": "relaxed structure and ground state", "method": {"name": "RPBE", "program": "our DFT code", "in_general": "The crystal is relaxed with density functional theory in our DFT code, a plane-wave PAW code, using RPBE, a GGA functional, with spin. DFT starts from a learned potential's guess (PET-MAD or PET-OMat) where that lies near the starting structure, and from the starting structure too where the guess goes far. A few collinear magnetic orders are tried wherever a moment survives, and the relaxation keeps the starting symmetry unless such an order lowers it. All this is at 0 K, for perfectly ordered crystals, without zero-point energy, spin–orbit coupling, a Hubbard U or long-range dispersion forces.", "caveats": ["Holding 4f in the core can leave false steps in formation energy against La and Lu, which keep it in the valence. We haven't measured them in RPBE. A frozen 4f shell overstates the lanthanides' contraction. In our r²SCAN tests against measured cells, insulators' volumes were typically 2% too large with Pr or Nd and 1 to 2% too small with Dy to Tm, against 0.5% too large with Y, La or Lu.", "Our PAW files hold the 4f electrons of Tm in the core, as those of a trivalent ion, so its 4f moments and levels are left out unless a method treats that shell by name."]}, "notes": ["Tm is calculated as trivalent, with its 4f electrons held in the core, so their moment and levels are left out. Its PAW file is pslibrary's, regenerated by Quantum ESPRESSO 7.5's atomic code with an added f projector that was set by agreement with VASP.", "Holding 4f in the core can leave false steps in formation energy against La and Lu, which keep it in the valence. We haven't measured them in RPBE. A frozen 4f shell overstates the lanthanides' contraction. In our r²SCAN tests against measured cells, insulators' volumes were typically 2% too large with Pr or Nd and 1 to 2% too small with Dy to Tm, against 0.5% too large with Y, La or Lu."], "structure": {"cell": {"a": 12.391, "b": 5.742, "c": 7.139}, "sites": [["Ba", "4c", 0.1027, 0.25, 0.0777], ["Tm", "4c", 0.2082, 0.25, 0.6177], ["Tm", "4c", 0.4257, 0.25, 0.8998], ["Zn", "4c", 0.3506, 0.25, 0.3082], ["O", "4c", 0.3993, 0.25, 0.5774], ["O", "8d", 0.0668, 0.4995, 0.6597], ["O", "8d", 0.2244, 0.5009, 0.3594]], "relaxed_in": "RPBE", "starting_structure": "a measured one from the Crystallography Open Database", "before_relaxation": {"space_group": "Pnma", "cell": {"a": 12.254, "b": 5.678, "c": 7.019}, "sites": [["Ba", "4c", 0.1001, 0.25, 0.0765], ["Tm", "4c", 0.2065, 0.25, 0.6208], ["Tm", "4c", 0.4278, 0.25, 0.8963], ["Zn", "4c", 0.3445, 0.25, 0.3092], ["O", "4c", 0.4029, 0.25, 0.61], ["O", "8d", 0.0769, 0.526, 0.672], ["O", "8d", 0.231, 0.501, 0.367]]}}, "values": {"volume_Å3_per_atom": 14.11, "density_g_per_cm3": 8.12, "formation_energy_eV_per_atom": -2.717, "band_gap_eV": 3.09, "least_direct_gap_eV": 3.09, "magnetic_order_without_4f_moments": "none"}, "measured": ["Measured at an unlisted temperature: a = 12.254 Å, b = 5.678 Å and c = 7.019 Å (Kaduk et al., Journal of Research of the National Institute of Standards and Technology, 1999; COD 1521353). The relaxed volume is 4.0% larger. In the measured cell, the relaxed fractional coordinates put every atom within 0.24 Å of its measured place. One Tm atom's nearest neighbours in the measured crystal include O at 2.03 Å, and in the relaxed one those two lie 2.32 Å apart."], "notes_on_the_results": {"notes": ["Relaxed BaTm₂ZnO₅: space group Pnma, 36 atoms in the primitive cell, 14.11 Å³ per atom, 8.12 g/cm³", "Neighbours: Ba has 11 O at 2.75 to 3.34 Å and 1 Zn at 3.23 Å. Tm1 and Tm2 have 7 O at 2.28 to 2.39 Å and 1 Zn at 2.83 to 3.06 Å. Zn has 5 O (1 at 2.01, 2 at 2.06 and 2 at 2.16 Å) and 2 Tm at 2.83 and 3.06 Å [ZnO₅ square pyramid]. O1 has 1 Zn at 2.01 Å, 2 Tm at 2.32 and 2.38 Å and 3 Ba (1 at 2.75 and 2 at 2.87 Å). O2 and O3 have 1 Zn at 2.06 to 2.16 Å, 3 Tm at 2.28 to 2.39 Å and 2 Ba at 2.90 to 3.34 Å. The shortest Tm–Tm distance is 3.36 Å, Ba–Tm 3.53 Å and Ba–Ba 3.99 Å.", "DFT ends in this structure both from the starting structure and from a learned potential's guess.", "Formation energy: −2.717 eV per atom, from bcc Ba (space group Im-3m), hcp Tm (space group P6_3/mmc), hcp Zn (space group P6_3/mmc) and O₂ molecules.", "Magnetism: no moments survive from a start with parallel spins. Tm's 4f moment is left out, since its 4f electrons are held in the core.", "Band gap (RPBE): 3.09 eV, direct, at Γ."]}, "run_times": {"this_calculation": ["The learned potential PET-OMat, first guess at the structure, which DFT may not use (36 atoms): 8 s on 4 vCPUs (Intel Xeon).", "Our DFT code, RPBE single point, 3 runs (36 atoms): from 39 s (80 k-points) to 1.8 min (24 k-points, spin-polarised) on 4 vCPUs, summing to 4.1 min.", "Our DFT code, RPBE relaxation, 2 runs (36 atoms): 35 s (18 k-points, 7 steps) and 73 s (24 k-points, 10 steps) on 16 vCPUs (AMD EPYC).", "Our DFT code, RPBE single point with band energies (36 atoms, 16 k-points, bands at 58 k-points): 52 s on 16 vCPUs (Intel Xeon).", "Our DFT code, RPBE single point with band energies, 2 runs (36 atoms, 16 k-points): 29 s (bands at 12 k-points) and 48 s (bands at 15 k-points) on 4 vCPUs.", "Together these used 65 vCPU-minutes."]}}